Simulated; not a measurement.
{"conductor": "Rh (fcc)", "boundary": "Σ7 (321)[-111] symmetric tilt boundary", "disorientation_deg": 38.2, "guest": "S", "series": ["The resistance that guests add to the Σ7 (321)[-111] symmetric tilt boundary of Rh (fcc)", "The resistance that S adds to conductors' grain boundaries"], "method": "Landauer transmission at zero bias between two semi-infinite perfect crystals, from plane-wave PAW DFT in our DFT code, in r²SCAN, PBEsol and LAK (the meta-GGA of Lebeda, Aschebrock and Kümmel), all on one structure. The junction's potential comes from a slab of 96 atoms, with about 15 Å or more of each crystal, k-points that span 38 Å or more, a Gaussian smearing of 0.1 eV and no search for lower electronic states. Each crystal's potential comes from a bulk run of its own. The plane waves fade out smoothly around 450 eV in r²SCAN, 360 eV in PBEsol and 570 eV in LAK. The conductance per area, G, is averaged over the electrons' energies at 300 K, with the atoms at rest, and is summed over 422 inequivalent k-points in r²SCAN, which the program refined. With G₁ and G₂ the perfect crystals' ballistic conductances, the specific resistance is 1/G − (1/G₁ + 1/G₂)/2, a formula that takes the arriving electrons' directions to be randomised. 1 fΩ m² is 10⁻¹⁵ Ω m². Those sizes and methods are of the cell with 3.7 guests per nm². The clean boundary has the same cutoffs, in its own repeat.", "structure_found_by": "The clean boundary is flat, ordered and at 0 K. 1,778 trials on interatomic potentials, ranked by the learned potential PET-MAD, proposed its forms. r²SCAN relaxed the best in a periodic bicrystal, whose boundaries are about 12 Å apart, and this is the lowest that ended soundly, or the simplest that ties with it. It was then set between two perfect crystals at r²SCAN's lattice, which were held at the offset of that bicrystal's grains, and r²SCAN relaxed the 19 Å between them again, in a slab with about 7 Å or more of each. At 1.23 guests per nm², a learned potential proposed the guest's sites, r²SCAN relaxed 9 of them, and the lowest sound one was taken. Each denser cell starts from that site in a smaller repeat, with no new search, so it needn't be the lowest form at its coverage, and whether it would form wasn't calculated. Every cell was relaxed as a bicrystal with guests at one of its two boundaries, whose grains could part and slide, and then between perfect crystals as the clean one was. The guests are an ordered array, and not a random one. The dilute guest had no moment over 0.1 μB, so no cell has spin.", "tests": "On 15 ordered grain boundaries in 11 conductors, 25 Å of each crystal in the slab changed the resistance by at most 0.5%. Relaxing a region about 10 Å thicker around each of those boundaries changed its resistance by at most 2%. As a second code, SIESTA with TBtrans repeated 200 of our smaller ordered boundaries in PBEsol, on the same structures and by the same formula. Of those, 95 had a guest, and 183 were drawn at random. It gave no result on 2 more. Our DFT code's whole resistance differed from SIESTA's by a median 1.3%, and by at most 20%. In seven null tests, in which the guest was the host's own atom in a shaken supercell, the resistance came within 1.5% of the clean boundary's, and our margin for a real change is twice that. Without the refined run, what the guests add in the main method moved by a median 0.2% of the clean boundary's resistance, and by at most 3%, in 51 cells of 19 cases. A null test at copper's coherent twin was then 3.6% off, so without that run the margin is 7% at a boundary that reflects under a tenth.", "lab_check": "We found no usable measurement of what a known amount of an impurity adds to a boundary's resistance. On elemental metals' clean boundaries this method missed its lab check, as in earlier studies, since real polycrystals resisted up to several times as much.", "the_dilute_site": {"about": "In r²SCAN, PBEsol and RPBE, on r²SCAN's structures, scaled to each method's lattice, at a fixed length and at 0 K. A negative energy favours the boundary over the guest's lowest site in the bulk. In 20 tests, twice the area moved such an energy by about 0.04 eV on average (3 to 6% of the mean size), and by 0.2 eV at most. The lab check above isn't of these energies.", "sort": "in place of Rh", "distance_from_the_boundary's_plane_A": 0.18, "segregation_energy_eV": {"r²SCAN": -1.55, "PBEsol": -1.66, "RPBE": -1.42}}, "by_coverage": [{"guests_per_nm2": 1.23, "guests'_spacing_along_their_rows_and_between_those_A": [8.5, 9.6], "doubts": ["Some of these results are doubtful; see the notes after them."], "results": {"r²SCAN": {"specific_resistance_fOhm_m2": 0.511, "conductance_per_fOhm_m2": 1.06, "perfect_crystal's_ballistic_conductance_per_fOhm_m2": 2.31, "percent_of_channels_reflected": 54.2, "program's_estimate_of_the_k_sum's_error_in_the_conductance_percent": 0.8}, "PBEsol": {"specific_resistance_fOhm_m2": 0.515, "conductance_per_fOhm_m2": 1.052, "perfect_crystal's_ballistic_conductance_per_fOhm_m2": 2.3, "percent_of_channels_reflected": 54.2, "program's_estimate_of_the_k_sum's_error_in_the_conductance_percent": 0.9}, "LAK": {"specific_resistance_fOhm_m2": 0.503, "conductance_per_fOhm_m2": 1.072, "perfect_crystal's_ballistic_conductance_per_fOhm_m2": 2.33, "percent_of_channels_reflected": 53.9, "program's_estimate_of_the_k_sum's_error_in_the_conductance_percent": 0.8}}, "clean_boundary's_specific_resistance_fOhm_m2": {"r²SCAN": 0.503, "PBEsol": 0.507, "LAK": 0.495}, "added_resistance_fOhm_m2": {"r²SCAN": 0.008, "PBEsol": 0.008, "LAK": 0.008}, "added_as_percent_of_the_clean": {"r²SCAN": 2, "PBEsol": 2, "LAK": 2}, "agreement": "The change is within our margin of 3% in every method.", "in_r²SCAN": {"guest's_neighbours_within_1.25_times_its_shortest_bonds_A": {"Rh": [2.29, 2.29, 2.29, 2.3, 2.35, 2.55, 2.85]}, "widening_over_the_clean_boundary_A": -0.01, "grains'_slide_from_the_start_A": 0.12, "largest_change_in_a_distance_under_3.5_A_from_the_start_A": 0.05, "guest's_Bader_charge_e": -0.35}, "notes_on_the_results": {"doubts": ["In r²SCAN and PBEsol and LAK this cell or the clean one lacks the second, refined self-consistent run, so their difference is less sure."]}}, {"guests_per_nm2": 3.7, "guests'_spacing_along_their_rows_and_between_those_A": [4.7, 5.8], "doubts": ["Some of these results are doubtful; see the notes after them."], "results": {"r²SCAN": {"specific_resistance_fOhm_m2": 0.551, "conductance_per_fOhm_m2": 1.017, "perfect_crystal's_ballistic_conductance_per_fOhm_m2": 2.31, "percent_of_channels_reflected": 56.0, "program's_estimate_of_the_k_sum's_error_in_the_conductance_percent": 0.8}, "PBEsol": {"specific_resistance_fOhm_m2": 0.552, "conductance_per_fOhm_m2": 1.012, "perfect_crystal's_ballistic_conductance_per_fOhm_m2": 2.29, "percent_of_channels_reflected": 55.9, "program's_estimate_of_the_k_sum's_error_in_the_conductance_percent": 0.9}, "LAK": {"specific_resistance_fOhm_m2": 0.549, "conductance_per_fOhm_m2": 1.022, "perfect_crystal's_ballistic_conductance_per_fOhm_m2": 2.33, "percent_of_channels_reflected": 56.1, "program's_estimate_of_the_k_sum's_error_in_the_conductance_percent": 0.8}}, "clean_boundary's_specific_resistance_fOhm_m2": {"r²SCAN": 0.503, "PBEsol": 0.507, "LAK": 0.495}, "added_resistance_fOhm_m2": {"r²SCAN": 0.047, "PBEsol": 0.045, "LAK": 0.054}, "added_as_percent_of_the_clean": {"r²SCAN": 9, "PBEsol": 9, "LAK": 11}, "agreement": "All 3 methods with a value have it raise the resistance, by 9% to 11%.", "in_r²SCAN": {"guest's_neighbours_within_1.25_times_its_shortest_bonds_A": {"Rh": [2.23, 2.24, 2.25, 2.28, 2.34, 2.63]}, "widening_over_the_clean_boundary_A": -0.03, "grains'_slide_from_the_start_A": 0.45, "largest_change_in_a_distance_under_3.5_A_from_the_start_A": 0.18, "guest's_Bader_charge_e": -0.33}, "notes_on_the_results": {"doubts": ["From its start at the searched site the grains slid by 0.5 Å, and neighbours' distances changed by up to 0.2 Å. So the boundary has changed its form, and the added resistance includes that.", "In r²SCAN and PBEsol and LAK this cell or the clean one lacks the second, refined self-consistent run, so their difference is less sure."]}}], "the_boundary": {"about": "In r²SCAN, for the clean boundary in the periodic bicrystal. A bond joins atoms within 3.24 Å. An atom is disturbed if its neighbours lie, as a root mean square, over a tenth of the shortest bond from their places in either grain.", "lattice_constants_A": [3.801, 3.801, 3.801], "energy_J_m2": 1.349, "excess_volume_A3_per_A2": 0.25, "repeat's_area_A2": 27.0, "the_boundary's_plane_is": "a glide plane", "disturbed_atoms_per_nm2": 37.0, "net_bonds_missing_per_nm2": 22.2, "shortest_distances_A": {"bicrystal": {"Rh–Rh": 2.48}, "bulk": {"Rh–Rh": 2.69}}}, "structure_at_3.7_guests_per_nm2": {"guest's_place_among_the_atoms_between_counted_from_0": 17, "repeat_in_the_plane_A": [[4.3886, 4.1051, 0.0], [-2.1943, 4.1051, 0.0]], "lower_crystal": {"fills_the_heights_below_A": 3.175, "vectors_A": [[-2.1943, 4.1051, 0.0], [-4.3886, -4.1051, 0.0], [0.0, -2.639, 0.5079]], "atoms_A": [["Rh", 0.544, 0.737, 6.476]]}, "atoms_between_A": [["Rh", 0.541, 4.261, 3.423], ["Rh", 0.535, 1.62, 3.937], ["Rh", -1.657, 3.086, 4.451], ["Rh", 2.729, 4.555, 4.956], ["Rh", 0.532, 6.026, 5.454], ["Rh", 0.54, 3.394, 5.967], ["Rh", 0.541, 0.751, 6.465], ["Rh", 2.736, 6.318, 6.979], ["Rh", 2.748, 3.674, 7.493], ["Rh", 0.546, 5.137, 7.999], ["Rh", 0.538, 2.489, 8.497], ["Rh", -1.655, 3.949, 8.997], ["Rh", 2.718, 5.415, 9.519], ["Rh", 2.724, 2.778, 10.026], ["Rh", 0.568, 4.244, 10.503], ["Rh", 0.584, 1.631, 11.024], ["Rh", 2.669, 7.171, 11.564], ["S", 3.279, 5.031, 12.298], ["Rh", 2.035, 3.251, 12.825], ["Rh", -0.118, 4.759, 12.902], ["Rh", 1.978, 5.982, 13.875], ["Rh", -0.129, 0.402, 14.293], ["Rh", -0.141, 3.05, 14.819], ["Rh", -0.18, 5.688, 15.342], ["Rh", 2.033, 4.192, 15.847], ["Rh", 2.026, 6.843, 16.364], ["Rh", -0.169, 1.284, 16.85], ["Rh", -0.17, 3.919, 17.368], ["Rh", 2.037, 2.454, 17.879], ["Rh", 2.033, 5.089, 18.377], ["Rh", 2.027, 7.731, 18.9], ["Rh", -0.164, 2.162, 19.388], ["Rh", -0.172, 4.792, 19.897], ["Rh", 2.027, 3.329, 20.41], ["Rh", 2.024, 5.96, 20.908], ["Rh", -0.164, 0.393, 21.432]], "upper_crystal": {"fills_the_heights_above_A": 21.677, "vectors_A": [[2.1943, -4.1051, 0.0], [4.3886, 4.1051, 0.0], [0.0, 2.639, 0.5079]], "atoms_A": [["Rh", 2.033, 5.077, 18.376]]}}, "run_times": ["r²SCAN relaxation between two leads, in our DFT code (64 atoms): 12 s on one H200.", "r²SCAN relaxation of a bicrystal and its third vector, in our DFT code, 2 runs (144 atoms): 113 to 341 s each on 32 vCPUs (Intel Xeon).", "r²SCAN relaxation between two leads, in our DFT code, 2 runs (64 to 192 atoms): 217 to 792 s each on 32 vCPUs (Intel Xeon).", "r²SCAN transmission in our DFT code, 2 runs (96 to 288 atoms): 62 to 365 s each on one H100.", "PBEsol transmission in our DFT code (288 atoms): 327 s on one H100.", "LAK transmission in our DFT code (288 atoms): 447 s on one H100.", "PBEsol transmission in our DFT code, 2 runs (96 atoms): 999 to 1,004 s each on 32 vCPUs (Intel Xeon).", "LAK transmission in our DFT code, 2 runs (96 atoms): 821 to 832 s each on 32 vCPUs (AMD EPYC, Intel Xeon).", "r²SCAN relaxation of a bicrystal and its third vector, in our DFT code, 2 runs (48 atoms): 93 to 108 s each on 16 vCPUs (AMD EPYC, Intel Xeon).", "r²SCAN transmission in our DFT code (96 atoms): 835 s on 32 vCPUs (Intel Xeon)."]}